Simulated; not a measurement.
{"series": "Core levels after adsorption of EtOH on hydroxylated amorphous oxides", "what_changes": "the oxide", "about": "These values are gathered from the members' own records, and the series may have further members that aren't given here. A pair of members is compared in the methods that have both. The methods disagree on it if two put it in opposite orders, each by more than any stated margin, and it's otherwise too close to tell if one is within that margin. Signs are counted likewise. A percentage is null where the mean size is within the margin. Agreement between methods doesn't show that they're right.", "quantities": [{"quantity": "O 1s binding energy from the clean face's vacuum level, in eV", "methods_and_checks": ["Plane-wave PAW DFT in VASP 6.6.1, as the difference of total energies with and without a core hole, corrected on a surface for the hole's periodic images. Each functional takes the same structure, which r²SCAN+rVV10 in our DFT code relaxed, mostly from a learned potential's proposal. Each element's binding energies are tied to one measured line, so the functionals' agreement on their size shows little, and it's their changes between members that test them. The runs have a frozen core, and on our test molecules r²SCAN's 2p shifts of Al, Si, P and S were on average 6 to 7% larger than all-electron PySCF's, by up to 0.6 eV, and some metals' were off by as large a share or more. A small shift whose initial- and final-state parts nearly cancel can be off by a larger one. A member with unlike atoms of an element gives the sort that its note names. Unless the quantity names an element, that atom can be of another element from one member to the next, as the one that binds comes first. Outside metals each face has its own zero, its vacuum level, so a change of binding energy between faces includes that of their potentials, and spectra wouldn't show it as it stands. Members can differ in their site and coverage, and their own records have the known errors."], "members": [{"member": "amorphous Al₂O₃ with 7.2 OH per nm²", "note": "1s of O in EtOH, bonded to H and C, and to Al of the surface", "r²SCAN": 539.71, "HSE06": 539.73, "PBEsol": 539.66}, {"member": "amorphous SiO₂ with 4.1 OH per nm²", "note": "1s of O in EtOH (which has no bond to the surface), bonded to H and C; its sort is unchecked against measurements", "r²SCAN": 538.57, "HSE06": 538.55, "PBEsol": 538.58}, {"member": "amorphous InGaZnO₄ with 6.9 OH per nm²", "note": "1s of O in EtOH, bonded to H and C, and to Ga of the surface; its sort is unchecked against measurements", "r²SCAN": 537.5, "HSE06": 537.54, "PBEsol": 537.46}, {"member": "amorphous HfO₂ with 6.7 OH per nm²", "note": "1s of O in EtOH, bonded to H and C, and to Hf of the surface; its sort is unchecked against measurements", "r²SCAN": 538.05, "HSE06": 538.07, "PBEsol": 538.0}, {"member": "amorphous Ta₂O₅ with 4.7 OH per nm²", "note": "1s of O in EtOH, bonded to H and C, and to Ta of the surface; its sort is unchecked against measurements", "r²SCAN": 538.19, "HSE06": 538.23, "PBEsol": 538.19}], "agreement": {"margin": 0.1, "all methods": {"on_each_member's_sign": {"agree": 5, "disagree": 0}, "on_each_pair's_order": {"agree": 10, "disagree": 0}}, "HSE06 against r²SCAN": {"on_each_member's_sign": {"agree": 5, "disagree": 0}, "on_each_pair's_order": {"agree": 10, "disagree": 0}, "mean_difference": 0.02, "mean_absolute_difference_as_percent_of_the_mean_size": 0.0, "mean_absolute_difference_in_changes_between_members_as_percent_of_their_mean_size": 2.8}, "PBEsol against r²SCAN": {"on_each_member's_sign": {"agree": 5, "disagree": 0}, "on_each_pair's_order": {"agree": 10, "disagree": 0}, "mean_difference": -0.026, "mean_absolute_difference_as_percent_of_the_mean_size": 0.0, "mean_absolute_difference_in_changes_between_members_as_percent_of_their_mean_size": 3.4}}}, {"quantity": "shift from free EtOH's O bonded to H and C, in eV", "methods_and_checks": ["Plane-wave PAW DFT in VASP 6.6.1, as the difference of total energies with and without a core hole, corrected on a surface for the hole's periodic images. Each functional takes the same structure, which r²SCAN+rVV10 in our DFT code relaxed, mostly from a learned potential's proposal. Each element's binding energies are tied to one measured line, so the functionals' agreement on their size shows little, and it's their changes between members that test them. The runs have a frozen core, and on our test molecules r²SCAN's 2p shifts of Al, Si, P and S were on average 6 to 7% larger than all-electron PySCF's, by up to 0.6 eV, and some metals' were off by as large a share or more. A small shift whose initial- and final-state parts nearly cancel can be off by a larger one. A member with unlike atoms of an element gives the sort that its note names. Unless the quantity names an element, that atom can be of another element from one member to the next, as the one that binds comes first. Outside metals each face has its own zero, its vacuum level, so a change of binding energy between faces includes that of their potentials, and spectra wouldn't show it as it stands. Members can differ in their site and coverage, and their own records have the known errors."], "members": [{"member": "amorphous Al₂O₃ with 7.2 OH per nm²", "note": "1s of O in EtOH, bonded to H and C, and to Al of the surface; counted from free EtOH's O bonded to H and C", "r²SCAN": 0.95, "HSE06": 0.97, "PBEsol": 0.83}, {"member": "amorphous SiO₂ with 4.1 OH per nm²", "note": "1s of O in EtOH (which has no bond to the surface), bonded to H and C; counted from free EtOH's O bonded to H and C; its sort is unchecked against measurements", "r²SCAN": -0.2, "HSE06": -0.21, "PBEsol": -0.25}, {"member": "amorphous InGaZnO₄ with 6.9 OH per nm²", "note": "1s of O in EtOH, bonded to H and C, and to Ga of the surface; counted from free EtOH's O bonded to H and C; its sort is unchecked against measurements", "r²SCAN": -1.26, "HSE06": -1.22, "PBEsol": -1.37}, {"member": "amorphous HfO₂ with 6.7 OH per nm²", "note": "1s of O in EtOH, bonded to H and C, and to Hf of the surface; counted from free EtOH's O bonded to H and C; its sort is unchecked against measurements", "r²SCAN": -0.71, "HSE06": -0.69, "PBEsol": -0.83}, {"member": "amorphous Ta₂O₅ with 4.7 OH per nm²", "note": "1s of O in EtOH, bonded to H and C, and to Ta of the surface; counted from free EtOH's O bonded to H and C; its sort is unchecked against measurements", "r²SCAN": -0.57, "HSE06": -0.53, "PBEsol": -0.65}], "agreement": {"margin": 0.1, "all methods": {"on_each_member's_sign": {"agree": 5, "disagree": 0}, "on_each_pair's_order": {"agree": 10, "disagree": 0}}, "HSE06 against r²SCAN": {"on_each_member's_sign": {"agree": 5, "disagree": 0}, "on_each_pair's_order": {"agree": 10, "disagree": 0}, "mean_difference": 0.022, "mean_absolute_difference_as_percent_of_the_mean_size": 3.5, "mean_absolute_difference_in_changes_between_members_as_percent_of_their_mean_size": 2.4}, "PBEsol against r²SCAN": {"on_each_member's_sign": {"agree": 5, "disagree": 0}, "on_each_pair's_order": {"agree": 10, "disagree": 0}, "mean_difference": -0.096, "mean_absolute_difference_as_percent_of_the_mean_size": 13.0, "mean_absolute_difference_in_changes_between_members_as_percent_of_their_mean_size": 3.7}}}, {"quantity": "C 1s binding energy from the clean face's vacuum level, in eV", "methods_and_checks": ["Plane-wave PAW DFT in VASP 6.6.1, as the difference of total energies with and without a core hole, corrected on a surface for the hole's periodic images. Each functional takes the same structure, which r²SCAN+rVV10 in our DFT code relaxed, mostly from a learned potential's proposal. Each element's binding energies are tied to one measured line, so the functionals' agreement on their size shows little, and it's their changes between members that test them. The runs have a frozen core, and on our test molecules r²SCAN's 2p shifts of Al, Si, P and S were on average 6 to 7% larger than all-electron PySCF's, by up to 0.6 eV, and some metals' were off by as large a share or more. A small shift whose initial- and final-state parts nearly cancel can be off by a larger one. A member with unlike atoms of an element gives the sort that its note names. Unless the quantity names an element, that atom can be of another element from one member to the next, as the one that binds comes first. Outside metals each face has its own zero, its vacuum level, so a change of binding energy between faces includes that of their potentials, and spectra wouldn't show it as it stands. Members can differ in their site and coverage, and their own records have the known errors."], "members": [{"member": "amorphous Al₂O₃ with 7.2 OH per nm²", "note": "1s of C in EtOH, bonded to 2 H, O and C", "r²SCAN": 292.65, "HSE06": 292.74, "PBEsol": 292.55}, {"member": "amorphous SiO₂ with 4.1 OH per nm²", "note": "1s of C in EtOH (which has no bond to the surface), bonded to 2 H, O and C; its sort is unchecked against measurements", "r²SCAN": 292.15, "HSE06": 292.18, "PBEsol": 292.09}, {"member": "amorphous InGaZnO₄ with 6.9 OH per nm²", "note": "1s of C in EtOH, bonded to 2 H, O and C; its sort is unchecked against measurements", "r²SCAN": 291.14, "HSE06": 291.23, "PBEsol": 291.01}, {"member": "amorphous HfO₂ with 6.7 OH per nm²", "note": "1s of C in EtOH, bonded to 2 H, O and C; its sort is unchecked against measurements", "r²SCAN": 291.41, "HSE06": 291.48, "PBEsol": 291.29}, {"member": "amorphous Ta₂O₅ with 4.7 OH per nm²", "note": "1s of C in EtOH, bonded to 2 H, O and C; its sort is unchecked against measurements", "r²SCAN": 291.11, "HSE06": 291.2, "PBEsol": 291.04}], "agreement": {"margin": 0.1, "all methods": {"on_each_member's_sign": {"agree": 5, "disagree": 0}, "on_each_pair's_order": {"agree": 9, "disagree": 0, "too_close_to_tell": 1}}, "HSE06 against r²SCAN": {"on_each_member's_sign": {"agree": 5, "disagree": 0}, "on_each_pair's_order": {"agree": 9, "disagree": 0, "too_close_to_tell": 1}, "mean_difference": 0.074, "mean_absolute_difference_as_percent_of_the_mean_size": 0.0, "mean_absolute_difference_in_changes_between_members_as_percent_of_their_mean_size": 3.4}, "PBEsol against r²SCAN": {"on_each_member's_sign": {"agree": 5, "disagree": 0}, "on_each_pair's_order": {"agree": 9, "disagree": 0, "too_close_to_tell": 1}, "mean_difference": -0.096, "mean_absolute_difference_as_percent_of_the_mean_size": 0.0, "mean_absolute_difference_in_changes_between_members_as_percent_of_their_mean_size": 4.6}}}, {"quantity": "shift from free EtOH's C bonded to 2 H, O and C, in eV", "methods_and_checks": ["Plane-wave PAW DFT in VASP 6.6.1, as the difference of total energies with and without a core hole, corrected on a surface for the hole's periodic images. Each functional takes the same structure, which r²SCAN+rVV10 in our DFT code relaxed, mostly from a learned potential's proposal. Each element's binding energies are tied to one measured line, so the functionals' agreement on their size shows little, and it's their changes between members that test them. The runs have a frozen core, and on our test molecules r²SCAN's 2p shifts of Al, Si, P and S were on average 6 to 7% larger than all-electron PySCF's, by up to 0.6 eV, and some metals' were off by as large a share or more. A small shift whose initial- and final-state parts nearly cancel can be off by a larger one. A member with unlike atoms of an element gives the sort that its note names. Unless the quantity names an element, that atom can be of another element from one member to the next, as the one that binds comes first. Outside metals each face has its own zero, its vacuum level, so a change of binding energy between faces includes that of their potentials, and spectra wouldn't show it as it stands. Members can differ in their site and coverage, and their own records have the known errors."], "members": [{"member": "amorphous Al₂O₃ with 7.2 OH per nm²", "note": "1s of C in EtOH, bonded to 2 H, O and C; counted from free EtOH's C bonded to 2 H, O and C", "r²SCAN": 0.31, "HSE06": 0.36, "PBEsol": 0.19}, {"member": "amorphous SiO₂ with 4.1 OH per nm²", "note": "1s of C in EtOH (which has no bond to the surface), bonded to 2 H, O and C; counted from free EtOH's C bonded to 2 H, O and C; its sort is unchecked against measurements", "r²SCAN": -0.19, "HSE06": -0.2, "PBEsol": -0.27}, {"member": "amorphous InGaZnO₄ with 6.9 OH per nm²", "note": "1s of C in EtOH, bonded to 2 H, O and C; counted from free EtOH's C bonded to 2 H, O and C; its sort is unchecked against measurements", "r²SCAN": -1.2, "HSE06": -1.15, "PBEsol": -1.35}, {"member": "amorphous HfO₂ with 6.7 OH per nm²", "note": "1s of C in EtOH, bonded to 2 H, O and C; counted from free EtOH's C bonded to 2 H, O and C; its sort is unchecked against measurements", "r²SCAN": -0.93, "HSE06": -0.89, "PBEsol": -1.06}, {"member": "amorphous Ta₂O₅ with 4.7 OH per nm²", "note": "1s of C in EtOH, bonded to 2 H, O and C; counted from free EtOH's C bonded to 2 H, O and C; its sort is unchecked against measurements", "r²SCAN": -1.23, "HSE06": -1.18, "PBEsol": -1.31}], "agreement": {"margin": 0.1, "all methods": {"on_each_member's_sign": {"agree": 5, "disagree": 0}, "on_each_pair's_order": {"agree": 9, "disagree": 0, "too_close_to_tell": 1}}, "HSE06 against r²SCAN": {"on_each_member's_sign": {"agree": 5, "disagree": 0}, "on_each_pair's_order": {"agree": 9, "disagree": 0, "too_close_to_tell": 1}, "mean_difference": 0.036, "mean_absolute_difference_as_percent_of_the_mean_size": 5.2, "mean_absolute_difference_in_changes_between_members_as_percent_of_their_mean_size": 3.2}, "PBEsol against r²SCAN": {"on_each_member's_sign": {"agree": 5, "disagree": 0}, "on_each_pair's_order": {"agree": 9, "disagree": 0, "too_close_to_tell": 1}, "mean_difference": -0.112, "mean_absolute_difference_as_percent_of_the_mean_size": 14.5, "mean_absolute_difference_in_changes_between_members_as_percent_of_their_mean_size": 4.6}}}, {"quantity": "shift from free EtOH's C bonded to 3 H and C, in eV", "methods_and_checks": ["Plane-wave PAW DFT in VASP 6.6.1, as the difference of total energies with and without a core hole, corrected on a surface for the hole's periodic images. Each functional takes the same structure, which r²SCAN+rVV10 in our DFT code relaxed, mostly from a learned potential's proposal. Each element's binding energies are tied to one measured line, so the functionals' agreement on their size shows little, and it's their changes between members that test them. The runs have a frozen core, and on our test molecules r²SCAN's 2p shifts of Al, Si, P and S were on average 6 to 7% larger than all-electron PySCF's, by up to 0.6 eV, and some metals' were off by as large a share or more. A small shift whose initial- and final-state parts nearly cancel can be off by a larger one. A member with unlike atoms of an element gives the sort that its note names. Unless the quantity names an element, that atom can be of another element from one member to the next, as the one that binds comes first. Outside metals each face has its own zero, its vacuum level, so a change of binding energy between faces includes that of their potentials, and spectra wouldn't show it as it stands. Members can differ in their site and coverage, and their own records have the known errors."], "members": [{"member": "amorphous Al₂O₃ with 7.2 OH per nm²", "note": "1s of C in EtOH, bonded to 3 H and C; counted from free EtOH's C bonded to 3 H and C", "r²SCAN": -0.07, "HSE06": -0.04, "PBEsol": -0.17}, {"member": "amorphous SiO₂ with 4.1 OH per nm²", "note": "1s of C in EtOH (which has no bond to the surface), bonded to 3 H and C; counted from free EtOH's C bonded to 3 H and C; its sort is unchecked against measurements", "r²SCAN": -0.46, "HSE06": -0.46, "PBEsol": -0.53}, {"member": "amorphous InGaZnO₄ with 6.9 OH per nm²", "note": "1s of C in EtOH, bonded to 3 H and C; counted from free EtOH's C bonded to 3 H and C; its sort is unchecked against measurements", "r²SCAN": -0.85, "HSE06": -0.81, "PBEsol": -0.96}, {"member": "amorphous HfO₂ with 6.7 OH per nm²", "note": "1s of C in EtOH, bonded to 3 H and C; counted from free EtOH's C bonded to 3 H and C; its sort is unchecked against measurements", "r²SCAN": -1.03, "HSE06": -1.01, "PBEsol": -1.13}, {"member": "amorphous Ta₂O₅ with 4.7 OH per nm²", "note": "1s of C in EtOH, bonded to 3 H and C; counted from free EtOH's C bonded to 3 H and C; its sort is unchecked against measurements", "r²SCAN": -1.36, "HSE06": -1.34, "PBEsol": -1.43}], "agreement": {"margin": 0.1, "all methods": {"on_each_member's_sign": {"agree": 4, "disagree": 0, "too_close_to_tell": 1}, "on_each_pair's_order": {"agree": 10, "disagree": 0}}, "HSE06 against r²SCAN": {"on_each_member's_sign": {"agree": 4, "disagree": 0, "too_close_to_tell": 1}, "on_each_pair's_order": {"agree": 10, "disagree": 0}, "mean_difference": 0.022, "mean_absolute_difference_as_percent_of_the_mean_size": 2.9, "mean_absolute_difference_in_changes_between_members_as_percent_of_their_mean_size": 2.9}, "PBEsol against r²SCAN": {"on_each_member's_sign": {"agree": 4, "disagree": 0, "too_close_to_tell": 1}, "on_each_pair's_order": {"agree": 10, "disagree": 0}, "mean_difference": -0.09, "mean_absolute_difference_as_percent_of_the_mean_size": 11.9, "mean_absolute_difference_in_changes_between_members_as_percent_of_their_mean_size": 3.5}}}, {"quantity": "shift from the substrate's own line, of a surface atom that the species has changed, in eV", "methods_and_checks": ["Plane-wave PAW DFT in VASP 6.6.1, as the difference of total energies with and without a core hole, corrected on a surface for the hole's periodic images. Each functional takes the same structure, which r²SCAN+rVV10 in our DFT code relaxed, mostly from a learned potential's proposal. Each element's binding energies are tied to one measured line, so the functionals' agreement on their size shows little, and it's their changes between members that test them. The runs have a frozen core, and on our test molecules r²SCAN's 2p shifts of Al, Si, P and S were on average 6 to 7% larger than all-electron PySCF's, by up to 0.6 eV, and some metals' were off by as large a share or more. A small shift whose initial- and final-state parts nearly cancel can be off by a larger one. A member with unlike atoms of an element gives the sort that its note names. Unless the quantity names an element, that atom can be of another element from one member to the next, as the one that binds comes first. Outside metals each face has its own zero, its vacuum level, so a change of binding energy between faces includes that of their potentials, and spectra wouldn't show it as it stands. Members can differ in their site and coverage, and their own records have the known errors."], "members": [{"member": "amorphous Al₂O₃ with 7.2 OH per nm²", "note": "2p3/2 of surface Al bonded to 5 O, and to O of the species", "r²SCAN": 0.8, "HSE06": 0.82, "PBEsol": 0.77}, {"member": "amorphous InGaZnO₄ with 6.9 OH per nm²", "note": "2p3/2 of surface Ga bonded to 4 O, and to O of the species; its sort is unchecked against measurements", "r²SCAN": 0.49, "HSE06": 0.53, "PBEsol": 0.49}, {"member": "amorphous HfO₂ with 6.7 OH per nm²", "note": "4f7/2 of surface Hf bonded to 6 O, and to O of the species; its sort is unchecked against measurements", "r²SCAN": 0.28, "HSE06": 0.3, "PBEsol": 0.26}, {"member": "amorphous Ta₂O₅ with 4.7 OH per nm²", "note": "4f7/2 of surface Ta bonded to 5 O, and to O of the species; its sort is unchecked against measurements", "r²SCAN": -0.21, "HSE06": -0.23, "PBEsol": -0.2}], "agreement": {"margin": 0.1, "all methods": {"on_each_member's_sign": {"agree": 4, "disagree": 0}, "on_each_pair's_order": {"agree": 6, "disagree": 0}}, "HSE06 against r²SCAN": {"on_each_member's_sign": {"agree": 4, "disagree": 0}, "on_each_pair's_order": {"agree": 6, "disagree": 0}, "mean_difference": 0.015, "mean_absolute_difference_as_percent_of_the_mean_size": 5.6, "mean_absolute_difference_in_changes_between_members_as_percent_of_their_mean_size": 5.6}, "PBEsol against r²SCAN": {"on_each_member's_sign": {"agree": 4, "disagree": 0}, "on_each_pair's_order": {"agree": 6, "disagree": 0}, "mean_difference": -0.01, "mean_absolute_difference_as_percent_of_the_mean_size": 3.4, "mean_absolute_difference_in_changes_between_members_as_percent_of_their_mean_size": 4.3}}}]}